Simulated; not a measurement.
{"film": "amorphous In–Ga–Zn oxide (In:Ga:Zn = 3:2:1)", "defect": "one H in an oxygen vacancy", "method": "Plane-wave PAW DFT in VASP 6.6.1, with the potentials In_d, Ga_d_GW, Zn, O and H, at 450 eV, in a periodic amorphous cell of about 72 metal atoms, made self-consistent at the one k-point (¼, ¼, ¼). Each run begins with a rough one in PBEsol, which in a charged cell gives a BRMIX warning, as it starts from neutral atoms. Every run is a single point at a structure that r²SCAN relaxed in our DFT code, in a cell that a learned potential had quenched. A defect's structure is a minimum from a search about one site. It needn't be the lowest there, nor its charge the stable one. The cell has one defect for about 100 O, and a uniform background cancels any charge. Its O are matched to the perfect film's by the least movement, which also names any vacant site, and a distance from the defect is from the nearest of that site and its H. r²SCAN and LAK are meta-GGAs, and HSE06 is a screened hybrid. A shift is a core electron's binding energy, as XPS sees it, less its element's mean in the perfect cell. An initial-state shift has no hole, and is that of the depth of r²SCAN's 1s level, for the metals too. A shift with the hole comes from the cost in total energy of taking an electron from one atom's O 1s, In 3d, Ga 2p or Zn 2p shell and out of the cell, while the valence electrons relax, without spin, and the atoms and the other core electrons are held. That cost less the 1s level's depth is set against its mean over eight O, or two atoms of that metal, drawn at random from the perfect cell, and the difference is added to the initial-state shift. A defect's cell is aligned with the perfect one on the levels of the half of the atoms that lie furthest from the defect. The atoms described are any hydroxyl's O, the nearest metal to any H on metal and, where electrons are trapped, the nearby metal or pair of metals whose spheres gain most s electrons in r²SCAN. Beside an H, those must also match the metals that hold the electrons in our DFT code. If that leaves no O or no metal, the most changed one is added, which is that within 4 Å whose 1s level the defect moves most, up or down. In, Ga and Zn count as bonded to O within 2.65, 2.35 and 2.5 Å, and to H within 2.45, 2.2 and 2.25, and H to O within 1.3.", "film's_making": "The film is modelled by 8 cubic, periodic and stoichiometric cells of 174 atoms, with no surface and no hydrogen of their own. A learned potential cooled each from a melt, at 10 K/ps from 1,900 to 700 K, at no pressure. r²SCAN relaxed the cells to zero pressure, though a cube keeps a shear stress of about 1 GPa, and aged them: it put a vacancy (neutral, and +2) or a proton at each O, or a hydride beside each metal atom, relaxed, undid that and relaxed again, and kept any form that was over 0.04 eV lower with no O–O or metal–metal bond. A wider search can still find lower ones. A sputtered or ALD film isn't made so, and its structure may differ.", "known_errors": "An initial-state shift can have the wrong sign beside a defect: in our first 450 or so defects, r²SCAN's hole added 0.4 to 1.0 eV at a hydroxyl, and took 0.3 to 1.0 eV from a metal with trapped electrons, 0.2 ± 0.1 from a hydride's metal and 0.1 ± 0.2 from an O beside a vacancy. Beside a charged defect that was alone, with no free carriers, the shifts would be roughly 0.2 eV higher for each positive charge and lower for each negative one, which can be 100% of them, and that isn't added. The few drawn atoms leave the zero of the shifts with a hole unsure by about 0.04 eV, or 8% of a shift of 0.5 eV. In five defects' cells, a cutoff of 600 eV or four k-points moved r²SCAN's shifts by at most 0.01 eV, or 2% of their mean size. Between gases, such shifts were within about 5% of those of PySCF with all electrons, though each metal had only two or three gases. No larger cell was tried, and no second code has repeated a film.", "lab_check": "Against hydroxyls' measured O 1s shifts in eight crystalline hydroxides and oxyhydroxides, r²SCAN's were 14% (0.16 eV) off on average, mostly too small, which passes our bar of 25%. LAK's and HSE06's were 12% off. In amorphous InGaZnO₄, ZnGa₂O₄ and ZnAl₂O₄, seven separations of O 1s from a metal's line, less the same in that metal's own oxide, were 92% (0.23 eV) off in r²SCAN, which misses that bar, though the sources themselves scatter by 0.1 to 0.3 eV. The shifts of metal–metal bonds in GaSe and InSe had the right sign and were 33% too small, but are too few for a test. No shift at a vacancy or a hydride was checked.", "series": "XPS shifts: single H atoms in oxygen vacancies in amorphous In–Ga–Zn oxide (In:Ga:Zn = 3:2:1)", "cell": {"name": "cell 8, site 126", "atoms_with_no_defect": "In36 Ga24 Zn12 O102", "side_Å": 13.08, "film's_density_g/cm³": 6.15}, "charge": "−1", "hydrogen_is": "H on metal", "metals_about_the_vacant_site_in_the_perfect_film": "InGaZn", "atoms_within_4_Å_of_the_defect_or_described_below,_by_their_numbers_in_this_cell,_xyz_in_Å": "the vacant site: 0.06 -0.78 0.12; H 173: 0.00 0.00 0.00; Zn 68: 0.62 1.33 -0.79; Ga 50: -0.97 0.35 1.40; In 15: 0.92 -2.42 0.18; In 5: -1.80 -2.09 -0.90; O 131: 0.80 1.44 1.88; O 74: 1.85 -1.27 1.81; O 93: -2.39 -0.83 0.87; O 135: -1.75 1.79 0.60; O 171: 2.59 0.91 -0.29; Ga 36: 2.37 0.48 1.48; O 147: -0.86 -2.46 2.39; O 118: 0.11 1.72 -2.57; O 151: 2.85 -2.04 -0.98; O 75: -1.05 -0.89 -2.96; O 170: -0.98 0.19 3.26; In 11: -3.44 0.78 -0.28; O 141: 1.30 3.25 -0.65; In 27: 0.75 -1.54 3.58; Ga 56: 0.20 0.30 -3.66; O 80: 1.79 -0.46 -3.24; In 2: 0.67 3.56 1.29; Ga 49: -2.80 -2.60 2.04; O 120: 1.22 -4.07 1.85; O 97: 1.21 -4.33 -0.99; In 19: 3.41 -0.05 -2.02", "about_this_form": ["A wider search in r²SCAN has since found a lower form at this site and charge.", "In r²SCAN this form's highest filled level lies over the conduction edge or within 0.3 eV of it, so in a larger cell the band may take its electrons.", "The perfect film here is a lower form of the cell, to which the search for this defect led, though the drawn atoms are the first form's.", "Its H is bonded as at charge +1, and metals nearby trap the two further electrons. Except in Ga-rich films with no In, such forms nearly always lie over their site's form at +1 in HSE06, even with the Fermi level at the conduction edge.", "The film doesn't go back once this defect is undone, so its changes include a lasting rearrangement."], "atoms": [{"line": "O 1s of atom 141", "is": "the most changed O within 4 Å", "neighbours_(and_how_many_O_each_metal_has)": "Zn at 2.04 Å (4 O), Zn at 2.05 Å (3 O), In at 2.06 Å (6 O), In at 2.13 Å (6 O)", "from_the_defect_Å": 3.56, "in_the_perfect_film": "Zn at 1.95 Å (4 O), In at 2.03 Å (6 O), In at 2.06 Å (6 O)", "moved_from_there_Å": 0.51, "initial-state_shift_in_r²SCAN_eV": -0.02, "of_which_the_change_from_the_perfect_film_eV": 0.57, "shift_with_the_hole_eV": {"r²SCAN": -0.15, "LAK": -0.18, "HSE06": -0.17}}, {"line": "Zn 2p of atom 68", "is": "the nearest metal to an H on metal", "neighbours": "O at 1.90, 2.05 and 2.08 Å; H at 1.66 Å; nearest metal Zn at 2.81 Å", "from_the_defect_Å": 1.66, "in_the_perfect_film": "O at 1.89, 1.91, 2.19 and 2.28 Å; nearest metal Ga at 2.92 Å", "moved_from_there_Å": 0.5, "initial-state_shift_in_r²SCAN_eV": 0.82, "of_which_the_change_from_the_perfect_film_eV": 0.52, "shift_with_the_hole_eV": {"r²SCAN": 0.44, "LAK": 0.43, "HSE06": 0.42}}, {"line": "In 3d of atom 15", "is": "a metal with a share of the trapped electrons", "neighbours": "O at 2.20, 2.26, 2.28 and 2.36 Å; nearest metal In at 2.95 Å", "from_the_defect_Å": 1.86, "in_the_perfect_film": "O at 2.05, 2.16, 2.18, 2.21, 2.21 and 2.63 Å; nearest metal Ga at 3.11 Å", "moved_from_there_Å": 0.47, "s_electrons_gained_in_r²SCAN": 0.18, "initial-state_shift_in_r²SCAN_eV": 0.21, "of_which_the_change_from_the_perfect_film_eV": -0.05, "shift_with_the_hole_eV": {"r²SCAN": -0.42, "LAK": -0.41, "HSE06": -0.46}}, {"line": "In 3d of atom 5", "is": "a metal with a share of the trapped electrons", "neighbours": "O at 2.19, 2.20, 2.25, 2.33 and 2.50 Å; nearest metal In at 2.95 Å", "from_the_defect_Å": 2.49, "in_the_perfect_film": "O at 2.11, 2.11, 2.12, 2.13 and 2.27 Å; nearest metal Ga at 2.92 Å", "moved_from_there_Å": 1.79, "s_electrons_gained_in_r²SCAN": 0.08, "initial-state_shift_in_r²SCAN_eV": 0.33, "of_which_the_change_from_the_perfect_film_eV": -0.01, "shift_with_the_hole_eV": {"r²SCAN": -0.23, "LAK": -0.25, "HSE06": -0.25}}], "other_atoms_within_4_Å": {"columns": "the atom (and its neighbours), its distance from the defect in Å, its initial-state shift in r²SCAN, and the change in that from the perfect film, in eV", "rows": ["Ga 50 (4 O and 1 H, was 5 O) 1.74 0.38 0.55", "O 131 (In2Ga2, was In2Ga) 2.50 0.36 0.55", "O 74 (In2Ga, was In3Ga) 2.51 0.23 -0.32", "O 93 (In2Ga2, was InGa2) 2.56 -0.05 0.30", "O 135 (In2Ga, was In2GaZn) 2.58 -0.36 -0.40", "O 171 (In2GaZn) 2.76 0.31 0.29", "Ga 36 (4 O) 2.84 -0.02 0.11", "O 147 (InGa2, was In2Ga2) 2.97 -0.16 -0.13", "O 118 (GaZn2) 3.10 -0.22 0.06", "O 151 (In2Ga2) 3.25 -0.24 -0.10", "O 75 (In2Ga2, was InGa2) 3.26 0.15 0.24", "O 170 (In2Ga2) 3.41 0.58 0.26", "In 11 (6 O) 3.54 -0.10 -0.12", "In 27 (6 O) 3.61 0.21 0.13", "Ga 56 (4 O) 3.67 -0.31 0.06", "O 80 (InGa2) 3.73 -0.04 0.14", "In 2 (6 O) 3.85 0.15 0.14", "Ga 49 (5 O) 3.89 0.41 0.24", "O 120 (In3Ga) 3.89 -0.02 -0.26", "O 97 (In2Ga2) 3.90 0.34 -0.15", "In 19 (6 O) 3.97 -0.14 0.03"]}, "initial-state_shifts_in_r²SCAN_of_the_cell's_101_O": {"mean_change_from_the_perfect_film_of_the_14_within_4_Å_eV": 0.08, "greatest_eV": {"here": 1.08, "at_the_same_sites_in_the_perfect_film": 1.27}, "number_over_+0.8_eV": {"here": 1, "at_the_same_sites_in_the_perfect_film": 2}}, "rough_addition_to_the_shifts_beside_the_defect_if_it_were_alone,_with_no_background_or_free_carriers,_as_a_point_charge_in_the_film's_calculated_static_permittivity_eV": -0.18, "mean_seconds_for_one_hole_on_16_vCPUs,_with_the_last_two_starting_from_r²SCAN's_orbitals": {"the start in PBEsol": 272, "r²SCAN": 416, "LAK": 563, "HSE06": 3230}, "run_times": ["r²SCAN ground state, with core levels and field gradients, in VASP, 2 runs (174 atoms): 708 to 725 s each on 16 vCPUs (AMD EPYC).", "single points with a core hole in r²SCAN, then LAK, then HSE06, in VASP, 4 runs (174 atoms): 2,804 to 5,219 s each on 16 vCPUs (AMD EPYC).", "LAK ground state, with core levels and field gradients, in VASP (174 atoms): 923 s on 16 vCPUs (AMD EPYC).", "HSE06 ground state, with core levels and field gradients, in VASP (174 atoms): 3,547 s on 16 vCPUs (Intel Xeon)."]}